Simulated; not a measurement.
{"formula": "La3YO6", "space_group": "R-3", "property": "surface energy and band edges", "of": {"face": "(1 0 -1 1)", "terminations": ["O, with LaO at 0.17 Å beneath it as cut", "O, with La at 0.42 Å beneath it as cut"]}, "method": {"name": "r²SCAN on a slab", "program": "dft"}, "notes": ["The cut breaks 12.1 La–O (2.37 to 2.52 Å) and 2.0 Y–O (2.30 Å) bonds per nm², for the two new faces together.", "The slab's two sides differ, so its energy and stress are their means, and any pair of numbers is in the order of the terminations.", "The slab is bare and stoichiometric. A learned potential (PET-OMat) chose its cut.", "The remaining notes are on the crystal's structure and ground state.", "The gap in r²SCAN is typically 20 to 30% too narrow, by our tests."], "caution": "Some of these results are doubtful; see the notes after them.", "values": {"mean_surface_energy_J_per_m2": null, "ionisation_energy_eV": null, "electron_affinity_eV": null}, "structure": {"cell": {"a": 10.145, "c": 11.787}, "sites": [["La", "18f", 0.0384, 0.2661, 0.2089], ["Y", "3a", 0, 0, 0], ["Y", "3b", 0, 0, 0.5], ["O", "18f", 0.0274, 0.1845, 0.8776], ["O", "18f", 0.0303, 0.2121, 0.4056]], "relaxed_in": "r²SCAN", "starting_structure": "a calculated one from the Alexandria database", "slab": {"atoms": 60, "thickness_A": 21.1, "surface_cell": {"a": 7.05, "b": 7.05, "gamma": 92.0}}}, "ground_state": {"method": "r²SCAN", "program": "dft", "energy_above_hull_meV_per_atom": 4, "magnetic_order": "none"}, "notes_on_the_results": {"notes": ["As cut, the slab has an electric field inside, from a polar cut or from charge that passes between its sides, and it wasn't relaxed. Another termination of this face needn't have one. Such a field tilts a slab's levels, and makes its energy depend on its thickness. So its figures are unreliable, and none is given as a value.", "The remaining notes are on the crystal's structure and ground state.", "Learned potentials relaxed some other structures of this formula and put them higher, and DFT didn't calculate them, so one may still be lower."], "on_the_method": {"known_error": "None applies, since it gives no value."}}, "run_times": {"this_property": ["The learned potential PET-OMat, first guess at the structure, which DFT may not use (20 atoms): 8 s on 4 vCPUs (AMD EPYC).", "The learned potential PET-OMat, screening and relaxations of candidate slabs, 3 runs (at most 128 atoms): from 70 s (1 face) to 5.0 min (14 faces) on 16 vCPUs (Intel Xeon), summing to 7.6 min.", "r²SCAN relaxation in a fixed cell (100 atoms, 3 k-points, cell with vacuum, 6 steps): 5 s on one H100 GPU.", "r²SCAN relaxation in a fixed cell, 5 runs (cell with vacuum): from 74 s (80 atoms, 6 k-points, 8 steps) to 6.2 min (180 atoms, 4 k-points, 8 steps) on 16 vCPUs (AMD EPYC), summing to 14 min.", "r²SCAN single point, 16 runs: from 8 s (40 atoms, 24 k-points) to 4.1 min (60 atoms, 64 k-points, cell with vacuum) on 16 vCPUs (AMD EPYC), summing to 21 min.", "r²SCAN single point, 2 runs (20 atoms): 19 s (36 k-points) and 21 s (33 k-points) on 4 vCPUs.", "r²SCAN single point with band energies, 3 runs (cell with vacuum): from 3.0 min (160 atoms, 3 k-points, bands at 11 k-points) to 6.0 min (180 atoms, 4 k-points, bands at 14 k-points) on 16 vCPUs (AMD EPYC), summing to 12 min.", "r²SCAN single point with band energies (20 atoms, 3×3×3 k-mesh, bands at 1 k-point): 7 s on 4 vCPUs (AMD EPYC).", "HSE06 single point with band energies (20 atoms, 3×3×3 k-mesh, bands at 1 k-point): 61 s on 16 vCPUs (AMD EPYC).", "HSE06 single point, 3 runs (2 k-points, cell with vacuum): from 42 min (80 atoms) to 1.8 h (120 atoms) on 32 vCPUs, summing to 3.9 h.", "Together these used 138 vCPU-hours and 5 s of an H100.", "These runs were for 5 cuts of its faces together."]}}